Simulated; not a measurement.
{"formula": "Ca3Ta3MoN8", "space_group": "R-3m", "property": "plasma frequency and Fermi velocity", "method": {"name": "r²SCAN", "program": "The DFT code and BoltzTraP2 26.3.1", "known_error": "In our tests on 28 metals, its plasma frequencies missed the measured ones by 13% in the median and were mostly too high, most of all in the magnets Fe and FeSn, at 1.7 and 2.6 times the measured."}, "notes": ["BoltzTraP2 interpolated the bands from 432 irreducible k-points. The sums over the Fermi surface are at 300 K, without spin–orbit coupling, averaged over magnetic domains. The plasma frequency is Drude's, unscreened. All electrons are taken to have one mean free path λ, which isn't calculated. Correlations that make electrons heavier are left out.", "These are the figures of the magnetic order that is given, and can change much with that order.", "The remaining notes are on the crystal's structure and ground state.", "r²SCAN can give a metal moments that are too large, or that the real one lacks, and can choose the wrong order."], "structure": {"cell": {"a": 6.238, "c": 16.745}, "sites": [["Ca", "9d", 0.5, 0, 0.5], ["Ta", "9e", 0.5, 0, 0], ["Mo", "3a", 0, 0, 0], ["N", "6c", 0, 0, 0.2625], ["N", "18h", 0.1644, 0.8356, 0.5994]], "relaxed_in": "r²SCAN", "starting_structure": "a calculated one from the Alexandria database"}, "values": {"plasma_frequency_eV": 1.97, "rms_fermi_velocity_1e5_m_per_s": 2.84, "resistivity_times_mean_free_path_1e-16_ohm_m2": 39.4, "lowest_plasma_frequency_eV": 1.56, "highest_plasma_frequency_eV": 2.15, "resistivity_times_mean_free_path_along_best_axis_1e-16_ohm_m2": 33.0, "resistivity_times_mean_free_path_along_worst_axis_1e-16_ohm_m2": 64.2}, "ground_state": {"method": "r²SCAN", "program": "dft", "energy_above_hull_meV_per_atom": 91, "magnetic_order": "antiferromagnetic"}, "notes_on_the_results": {"notes": ["The plasma frequency is 2.15 eV in the ab plane and 1.56 along c, with a root mean square of 1.97. On their own k-mesh, these sums have 0.23 states per eV and atom at the Fermi level.", "The resistivity times λ is 33.0 × 10⁻¹⁶ Ω m² in the ab plane and 64.2 along c, with a harmonic mean of 39.4."]}, "run_times": {"this_property": ["r²SCAN single point with band energies, 5 runs (30 atoms, 256 k-points, spin-polarised): from 1.8 min (bands at 432 k-points) to 4.3 min (bands at 320 k-points) on 16 vCPUs (Intel Xeon), summing to 15 min.", "BoltzTraP2, band interpolation and Boltzmann transport, 3 runs (30 atoms, 14 bands): from 3 s (63 irreducible k-points) to 4 s (168 irreducible k-points) on 4 vCPUs (AMD EPYC), summing to 10 s.", "Together these used 4.0 vCPU-hours."]}}